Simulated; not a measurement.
{"material": "amorphous In₀.₆Ta₀.₄O₁.₉ on GaP", "family": "amorphous insulators on silicon, germanium and other cubic channels", "design": {"channel": "GaP", "host": "In", "guest": "Ta", "share": 0.4, "nitrogen": 0}, "what": "one periodic stack of amorphous In₀.₆Ta₀.₄O₁.₉ and GaP(001), with two interfaces", "formula": "Ga48In25Ta17O92P40", "method": "A stack is periodic, with two abrupt interfaces on GaP(001), and has no native oxide, interlayer, hydrogen or fixed charge. Both of the channel's faces end in Ga. The insulator has just enough extra anions to take the electrons of the faces' cut bonds. The insulator was melted and quenched between the faces by the learned potential PET-MAD, with every mass set to 25 u, under restraints that keep the channel whole, its back bonds free of anions, the anions apart and the film unpolarised. Then r²SCAN relaxed it for up to about eight steps at one k-point, with the channel's inner planes held, and lined up the two sides by the potentials at their atoms. The insulator's edges are medians over 6 cells of the glass alone, which PET-MAD quenched and r²SCAN relaxed. They are from PBE0 with 1/ε∞ of exact exchange, in one snapshot of PET-MAD's zero-point and 300 K vibrations. The channel's edges are HSE06's at r²SCAN's lattice, with the valence edge raised as spin–orbit coupling raises r²SCAN's. The code is our DFT code, but for the channel's lattice and spin–orbit shift and the glass's ε∞, which are VASP's.", "check_against_measurements": {"summary": "This method failed its check, against internal photoemission from one group on 12 channels and photoemission from seven groups on silicon. Between channels, a change in the insulator's conduction edge over the channel's valence edge was 0.68 eV off (root mean square), where 0.5 was allowed and predicting no change gives 0.70. A change of insulator was 0.69 eV off for electrons, against 0.64, and 0.87 for holes, against 0.92. Without silica, both were about twice as far off as predicting no change. Against internal photoemission, the conduction edges of insulators other than silica lay 0.5 eV too low on silicon, on average, and 0.5 eV too high on germanium. Barriers for holes were 0.7 eV too high on average, and Al₂O₃'s and HfO₂'s on silicon 0.9 to 2.3 eV too high. Nine of the alloy channels weren't compared, SiGe among them. The channel's gap, which the barrier for electrons subtracts, is unchecked, as are the density, the permittivity and the bonds.", "properties": {}}, "caveats": ["The potential feels no long-range field, and it sets where the ions near the interface end up, and so the interface's dipole. Melting eight pairs again in r²SCAN moved their mean barriers by up to 0.7 eV, and the standard errors leave that out.", "A stack has a gap if r²SCAN gives it over 0.3 eV at its one k-point. The others are averaged in, and the mean is unsound if they are the majority.", "By our own rule, a cell is partly crystallised if its cations' strongest Bragg peak is over half a perfect crystal's. Glassy ones have 0.15 to 0.4 of it, and some lie between.", "The hybrid's gaps of these glasses can miss those of real films by about 2 eV either way. Silica's is 9.9 eV against a measured 8.9 (Afanas'ev and Stesmans, 2000)."], "this_stack": {"electron_barrier_ev": -0.067, "hole_barrier_ev": 2.219, "r2scan_gap_at_one_k_point_ev": 1.752}, "mean_of_all_stacks": {"electron_barrier_ev": -0.328, "hole_barrier_ev": 2.48, "percent_with_a_gap": 90.0}, "partly_crystallised": false, "strongest_bragg_peak_of_the_cations": 0.314, "mean_atom_of_the_channel_faces": {"bonds_to_insulator_anions": 2.062, "bonds_to_insulator_cations": 0.062, "bonds_along_the_face": 0.0, "share_with_under_four_bonds": 0.0}, "largest_force_left_ev_angstrom": 0.051, "quench_ps": 14.1, "structure_from_learned_potential": {"lattice_angstrom": [[10.9, 0.0, 0.0], [0.0, 10.9, 0.0], [0.0, 0.0, 31.455]], "sites_fractional": [["Ga", 0.0291, 0.0371, 0.4534], ["Ga", 0.2693, 0.2613, 0.4337], ["Ga", 0.9851, 0.4761, 0.4356], ["Ga", 0.2673, 0.7673, 0.4318], ["Ga", 0.494, 0.9865, 0.4374], ["Ga", 0.7655, 0.2659, 0.4324], ["Ga", 0.4871, 0.4886, 0.428], ["Ga", 0.7248, 0.7098, 0.4307], ["P", 0.1301, 0.3759, 0.3917], ["P", 0.3854, 0.1248, 0.392], ["P", 0.1234, 0.8874, 0.3953], ["P", 0.3701, 0.6248, 0.3882], ["P", 0.626, 0.3712, 0.3883], ["P", 0.884, 0.1184, 0.3969], ["P", 0.628, 0.8709, 0.3928], ["P", 0.8785, 0.6167, 0.3901], ["Ga", 0.001, 0.2466, 0.3494], ["Ga", 0.2501, 0.0009, 0.3489], ["Ga", 0.0043, 0.7554, 0.3495], ["Ga", 0.2466, 0.5002, 0.3461], ["Ga", 0.5023, 0.2468, 0.3462], ["Ga", 0.7555, 0.9989, 0.3499], ["Ga", 0.5008, 0.7513, 0.347], ["Ga", 0.75, 0.4992, 0.3457], ["P", 0.125, 0.125, 0.3032], ["P", 0.375, 0.375, 0.3032], ["P", 0.125, 0.625, 0.3032], ["P", 0.375, 0.875, 0.3032], ["P", 0.625, 0.125, 0.3032], ["P", 0.875, 0.375, 0.3032], ["P", 0.625, 0.625, 0.3032], ["P", 0.875, 0.875, 0.3032], ["Ga", 0.0, 0.0, 0.2599], ["Ga", 0.25, 0.25, 0.2599], ["Ga", 0.0, 0.5, 0.2599], ["Ga", 0.25, 0.75, 0.2599], ["Ga", 0.5, 0.0, 0.2599], ["Ga", 0.75, 0.25, 0.2599], ["Ga", 0.5, 0.5, 0.2599], ["Ga", 0.75, 0.75, 0.2599], ["P", 0.125, 0.375, 0.2166], ["P", 0.375, 0.125, 0.2166], ["P", 0.125, 0.875, 0.2166], ["P", 0.375, 0.625, 0.2166], ["P", 0.625, 0.375, 0.2166], ["P", 0.875, 0.125, 0.2166], ["P", 0.625, 0.875, 0.2166], ["P", 0.875, 0.625, 0.2166], ["Ga", 0.0, 0.25, 0.1733], ["Ga", 0.25, 0.0, 0.1733], ["Ga", 0.0, 0.75, 0.1733], ["Ga", 0.25, 0.5, 0.1733], ["Ga", 0.5, 0.25, 0.1733], ["Ga", 0.75, 0.0, 0.1733], ["Ga", 0.5, 0.75, 0.1733], ["Ga", 0.75, 0.5, 0.1733], ["P", 0.125, 0.125, 0.1299], ["P", 0.375, 0.375, 0.1299], ["P", 0.125, 0.625, 0.1299], ["P", 0.375, 0.875, 0.1299], ["P", 0.625, 0.125, 0.1299], ["P", 0.875, 0.375, 0.1299], ["P", 0.625, 0.625, 0.1299], ["P", 0.875, 0.875, 0.1299], ["Ga", 0.9949, 0.005, 0.0837], ["Ga", 0.2505, 0.2473, 0.087], ["Ga", 0.999, 0.499, 0.0857], ["Ga", 0.2429, 0.7574, 0.0884], ["Ga", 0.5037, 0.9985, 0.0884], ["Ga", 0.7452, 0.2555, 0.0837], ["Ga", 0.5022, 0.4961, 0.0877], ["Ga", 0.7527, 0.7505, 0.0858], ["P", 0.1322, 0.3757, 0.0443], ["P", 0.3783, 0.1186, 0.046], ["P", 0.1221, 0.8763, 0.0397], ["P", 0.3782, 0.6333, 0.0521], ["P", 0.6135, 0.378, 0.0375], ["P", 0.8687, 0.1326, 0.0381], ["P", 0.6306, 0.8836, 0.0439], ["P", 0.8663, 0.6192, 0.041], ["Ga", 0.9974, 0.2681, 0.9991], ["Ga", 0.2858, 0.9718, 0.0029], ["Ga", 0.0149, 0.7256, 0.0009], ["Ga", 0.2565, 0.5199, 0.0083], ["Ga", 0.4901, 0.2358, 0.9968], ["Ga", 0.7198, 0.0256, 0.9954], ["Ga", 0.5005, 0.7499, 0.0079], ["Ga", 0.7115, 0.5299, 0.9938], ["Ta", 0.9204, 0.956, 0.5454], ["Ta", 0.1372, 0.6997, 0.6696], ["In", 0.3729, 0.8875, 0.9145], ["O", 0.0728, 0.533, 0.6444], ["O", 0.1732, 0.1467, 0.4631], ["O", 0.3039, 0.1175, 0.6265], ["O", 0.6772, 0.8034, 0.6718], ["O", 0.803, 0.6957, 0.8753], ["O", 0.4517, 0.2293, 0.8051], ["O", 0.9222, 0.3744, 0.9619], ["O", 0.143, 0.8096, 0.7133], ["O", 0.0383, 0.5625, 0.8094], ["O", 0.8134, 0.3281, 0.6602], ["In", 0.8509, 0.8974, 0.6635], ["In", 0.9082, 0.477, 0.6869], ["In", 0.6521, 0.6026, 0.7741], ["Ta", 0.5219, 0.8688, 0.8302], ["O", 0.7068, 0.6858, 0.5679], ["O", 0.2621, 0.3956, 0.728], ["O", 0.3769, 0.7922, 0.8229], ["Ta", 0.1137, 0.4539, 0.7636], ["O", 0.6232, 0.741, 0.8166], ["Ta", 0.4869, 0.1305, 0.7572], ["O", 0.0626, 0.2808, 0.6383], ["Ta", 0.8711, 0.5832, 0.8347], ["O", 0.9676, 0.7834, 0.5569], ["O", 0.909, 0.9111, 0.731], ["O", 0.5204, 0.6589, 0.6301], ["In", 0.8939, 0.1917, 0.6207], ["O", 0.9529, 0.4855, 0.5778], ["O", 0.3392, 0.2943, 0.8796], ["O", 0.8701, 0.0857, 0.6793], ["O", 0.0383, 0.5965, 0.7219], ["O", 0.2204, 0.7834, 0.6268], ["In", 0.8656, 0.8486, 0.9094], ["Ta", 0.6581, 0.1236, 0.5251], ["Ta", 0.6282, 0.6362, 0.6765], ["O", 0.9883, 0.8922, 0.4856], ["O", 0.7695, 0.7176, 0.4868], ["O", 0.4738, 0.6179, 0.5245], ["O", 0.2091, 0.8563, 0.8831], ["In", 0.2231, 0.2288, 0.6811], ["O", 0.7534, 0.9718, 0.9403], ["O", 0.1027, 0.1701, 0.9686], ["O", 0.4738, 0.0067, 0.8741], ["O", 0.7761, 0.583, 0.6477], ["Ta", 0.8643, 0.0841, 0.8324], ["O", 0.4757, 0.4035, 0.5827], ["O", 0.9887, 0.3698, 0.7371], ["O", 0.4873, 0.5006, 0.8812], ["O", 0.5233, 0.2385, 0.6478], ["In", 0.3833, 0.524, 0.6262], ["Ta", 0.3855, 0.5318, 0.7322], ["O", 0.0696, 0.3076, 0.5516], ["O", 0.983, 0.0966, 0.5101], ["O", 0.8907, 0.3513, 0.4588], ["O", 0.7846, 0.9182, 0.6017], ["O", 0.2428, 0.5158, 0.5747], ["O", 0.096, 0.1389, 0.7203], ["O", 0.1627, 0.1215, 0.879], ["O", 0.7313, 0.4825, 0.8268], ["O", 0.0106, 0.0337, 0.7975], ["Ta", 0.945, 0.0844, 0.7359], ["O", 0.7187, 0.0026, 0.8484], ["O", 0.4967, 0.4747, 0.7795], ["O", 0.6453, 0.2702, 0.8822], ["O", 0.5408, 0.1396, 0.5692], ["O", 0.6042, 0.5931, 0.4521], ["O", 0.9369, 0.4813, 0.8807], ["Ta", 0.227, 0.1979, 0.9294], ["Ta", 0.425, 0.2376, 0.6004], ["O", 0.7181, 0.4925, 0.9362], ["O", 0.4484, 0.8685, 0.5762], ["O", 0.2584, 0.0296, 0.8099], ["In", 0.8109, 0.3488, 0.906], ["O", 0.2309, 0.5719, 0.8848], ["O", 0.7212, 0.4641, 0.5243], ["O", 0.8434, 0.6769, 0.7838], ["O", 0.992, 0.0394, 0.5916], ["O", 0.283, 0.3533, 0.633], ["In", 0.0318, 0.714, 0.4983], ["O", 0.376, 0.3902, 0.4622], ["O", 0.5447, 0.0412, 0.4889], ["O", 0.2958, 0.6066, 0.6835], ["O", 0.3185, 0.2559, 0.5458], ["O", 0.1516, 0.3431, 0.8058], ["O", 0.0963, 0.8065, 0.8119], ["In", 0.3669, 0.4433, 0.5274], ["O", 0.6099, 0.6622, 0.9757], ["O", 0.6043, 0.1331, 0.9698], ["In", 0.2256, 0.6775, 0.8307], ["Ta", 0.1116, 0.4125, 0.5996], ["O", 0.6175, 0.2122, 0.7352], ["In", 0.3574, 0.8181, 0.5202], ["In", 0.6166, 0.8259, 0.6002], ["O", 0.172, 0.3763, 0.9292], ["In", 0.2652, 0.2119, 0.8254], ["O", 0.3923, 0.8622, 0.4569], ["In", 0.8892, 0.3634, 0.5268], ["In", 0.5528, 0.3722, 0.8352], ["In", 0.0022, 0.7596, 0.7563], ["In", 0.2852, 0.9438, 0.6045], ["O", 0.3586, 0.1418, 0.7209], ["O", 0.1258, 0.6031, 0.9842], ["O", 0.2624, 0.5886, 0.7726], ["O", 0.9683, 0.752, 0.6505], ["O", 0.96, 0.7255, 0.9456], ["Ta", 0.6522, 0.6114, 0.5155], ["O", 0.3847, 0.844, 0.9796], ["O", 0.7587, 0.982, 0.5245], ["O", 0.6876, 0.2381, 0.4831], ["O", 0.5191, 0.667, 0.7276], ["O", 0.2232, 0.7149, 0.4869], ["O", 0.2943, 0.0402, 0.9486], ["Ta", 0.1332, 0.9599, 0.842], ["In", 0.6424, 0.3337, 0.6858], ["In", 0.6243, 0.0882, 0.9024], ["O", 0.9621, 0.9634, 0.8698], ["O", 0.0138, 0.5342, 0.4888], ["O", 0.7183, 0.5151, 0.719], ["In", 0.1666, 0.1466, 0.5306], ["O", 0.795, 0.2157, 0.5618], ["O", 0.8317, 0.1542, 0.7768], ["In", 0.0386, 0.5213, 0.9331], ["O", 0.5312, 0.7914, 0.8935], ["O", 0.5001, 0.4719, 0.6838], ["O", 0.3646, 0.5211, 0.9628], ["O", 0.2291, 0.9628, 0.5423], ["O", 0.3733, 0.2781, 0.9574], ["Ta", 0.3342, 0.4525, 0.9098], ["In", 0.6177, 0.6312, 0.9068], ["O", 0.8889, 0.2103, 0.8688], ["O", 0.5291, 0.9755, 0.7805], ["In", 0.8847, 0.6542, 0.5977]]}, "structure_after_r2scan": {"lattice_angstrom": [[10.9, 0.0, 0.0], [0.0, 10.9, 0.0], [0.0, 0.0, 31.455]], "sites_fractional": [["Ga", 0.0307, 0.0371, 0.4472], ["Ga", 0.2731, 0.2639, 0.4317], ["Ga", 0.9831, 0.4718, 0.4338], ["Ga", 0.2594, 0.7683, 0.4298], ["Ga", 0.498, 0.981, 0.4389], ["Ga", 0.7609, 0.2627, 0.4317], ["Ga", 0.4852, 0.4926, 0.4282], ["Ga", 0.7279, 0.7096, 0.429], ["P", 0.1296, 0.3746, 0.3905], ["P", 0.3915, 0.124, 0.3925], ["P", 0.123, 0.8904, 0.3921], ["P", 0.3678, 0.6271, 0.388], ["P", 0.6243, 0.3735, 0.3886], ["P", 0.8812, 0.1201, 0.395], ["P", 0.6282, 0.8695, 0.3924], ["P", 0.8809, 0.6169, 0.3889], ["Ga", 0.9998, 0.2469, 0.3484], ["Ga", 0.2544, 0.0039, 0.3482], ["Ga", 0.0044, 0.7559, 0.3481], ["Ga", 0.2465, 0.5003, 0.3457], ["Ga", 0.5029, 0.2481, 0.3459], ["Ga", 0.754, 0.9989, 0.3491], ["Ga", 0.5004, 0.7512, 0.3468], ["Ga", 0.7496, 0.4991, 0.3456], ["P", 0.125, 0.125, 0.3032], ["P", 0.375, 0.375, 0.3032], ["P", 0.125, 0.625, 0.3032], ["P", 0.375, 0.875, 0.3032], ["P", 0.625, 0.125, 0.3032], ["P", 0.875, 0.375, 0.3032], ["P", 0.625, 0.625, 0.3032], ["P", 0.875, 0.875, 0.3032], ["Ga", 0.0, 0.0, 0.2599], ["Ga", 0.25, 0.25, 0.2599], ["Ga", 0.0, 0.5, 0.2599], ["Ga", 0.25, 0.75, 0.2599], ["Ga", 0.5, 0.0, 0.2599], ["Ga", 0.75, 0.25, 0.2599], ["Ga", 0.5, 0.5, 0.2599], ["Ga", 0.75, 0.75, 0.2599], ["P", 0.125, 0.375, 0.2166], ["P", 0.375, 0.125, 0.2166], ["P", 0.125, 0.875, 0.2166], ["P", 0.375, 0.625, 0.2166], ["P", 0.625, 0.375, 0.2166], ["P", 0.875, 0.125, 0.2166], ["P", 0.625, 0.875, 0.2166], ["P", 0.875, 0.625, 0.2166], ["Ga", 0.0, 0.25, 0.1733], ["Ga", 0.25, 0.0, 0.1733], ["Ga", 0.0, 0.75, 0.1733], ["Ga", 0.25, 0.5, 0.1733], ["Ga", 0.5, 0.25, 0.1733], ["Ga", 0.75, 0.0, 0.1733], ["Ga", 0.5, 0.75, 0.1733], ["Ga", 0.75, 0.5, 0.1733], ["P", 0.125, 0.125, 0.1299], ["P", 0.375, 0.375, 0.1299], ["P", 0.125, 0.625, 0.1299], ["P", 0.375, 0.875, 0.1299], ["P", 0.625, 0.125, 0.1299], ["P", 0.875, 0.375, 0.1299], ["P", 0.625, 0.625, 0.1299], ["P", 0.875, 0.875, 0.1299], ["Ga", 0.9941, 0.0042, 0.0836], ["Ga", 0.2497, 0.2475, 0.0871], ["Ga", 0.9974, 0.4999, 0.0856], ["Ga", 0.2422, 0.7574, 0.0885], ["Ga", 0.5024, 0.0008, 0.0879], ["Ga", 0.743, 0.2551, 0.0834], ["Ga", 0.5017, 0.4957, 0.0875], ["Ga", 0.7523, 0.7508, 0.0856], ["P", 0.1298, 0.3744, 0.0439], ["P", 0.3755, 0.1199, 0.0444], ["P", 0.1196, 0.8731, 0.0392], ["P", 0.3773, 0.6333, 0.0518], ["P", 0.6088, 0.3756, 0.0361], ["P", 0.865, 0.1306, 0.0376], ["P", 0.6295, 0.8848, 0.0435], ["P", 0.8644, 0.6184, 0.0399], ["Ga", 0.992, 0.2674, 0.9994], ["Ga", 0.284, 0.9667, 0.0033], ["Ga", 0.0144, 0.7213, 0.9992], ["Ga", 0.2543, 0.5195, 0.0086], ["Ga", 0.4844, 0.2346, 0.993], ["Ga", 0.7158, 0.0247, 0.9938], ["Ga", 0.5001, 0.7504, 0.0078], ["Ga", 0.7077, 0.5286, 0.9936], ["Ta", 0.9395, 0.9644, 0.5401], ["Ta", 0.117, 0.7022, 0.6706], ["In", 0.3648, 0.8832, 0.9143], ["O", 0.0528, 0.5405, 0.6429], ["O", 0.1744, 0.1472, 0.4592], ["O", 0.2862, 0.1242, 0.6217], ["O", 0.6837, 0.7746, 0.6976], ["O", 0.7949, 0.6942, 0.8748], ["O", 0.445, 0.2165, 0.7989], ["O", 0.9211, 0.372, 0.9608], ["O", 0.1251, 0.8072, 0.7154], ["O", 0.0248, 0.5523, 0.809], ["O", 0.7929, 0.3299, 0.6575], ["In", 0.8156, 0.8952, 0.6711], ["In", 0.8911, 0.474, 0.6856], ["In", 0.6361, 0.5946, 0.775], ["Ta", 0.5036, 0.8591, 0.8285], ["O", 0.6929, 0.7028, 0.5655], ["O", 0.2408, 0.3917, 0.7252], ["O", 0.3614, 0.7773, 0.8211], ["Ta", 0.0964, 0.4429, 0.7628], ["O", 0.6118, 0.7361, 0.8164], ["Ta", 0.4755, 0.1135, 0.7524], ["O", 0.0453, 0.2886, 0.6368], ["Ta", 0.8568, 0.5758, 0.8352], ["O", 0.9592, 0.7885, 0.5542], ["O", 0.8972, 0.9159, 0.7343], ["O", 0.5081, 0.6717, 0.6339], ["In", 0.8794, 0.1908, 0.6216], ["O", 0.9408, 0.498, 0.5752], ["O", 0.3499, 0.3125, 0.8681], ["O", 0.8613, 0.0868, 0.6806], ["O", 0.0194, 0.5925, 0.7206], ["O", 0.1976, 0.7889, 0.6276], ["In", 0.8632, 0.846, 0.9091], ["Ta", 0.6623, 0.1209, 0.527], ["Ta", 0.6185, 0.6303, 0.6798], ["O", 0.986, 0.8951, 0.4798], ["O", 0.7807, 0.7095, 0.485], ["O", 0.4706, 0.6131, 0.5217], ["O", 0.202, 0.8511, 0.882], ["In", 0.2118, 0.2326, 0.6794], ["O", 0.7478, 0.9673, 0.939], ["O", 0.0918, 0.161, 0.9685], ["O", 0.4639, 0.0013, 0.8709], ["O", 0.7592, 0.5847, 0.6461], ["Ta", 0.8603, 0.087, 0.833], ["O", 0.4611, 0.4102, 0.5833], ["O", 0.9696, 0.3633, 0.7351], ["O", 0.482, 0.506, 0.882], ["O", 0.5078, 0.2373, 0.6451], ["In", 0.3691, 0.5292, 0.6275], ["Ta", 0.3689, 0.5284, 0.733], ["O", 0.0587, 0.3175, 0.55], ["O", 0.9792, 0.1047, 0.5037], ["O", 0.8823, 0.353, 0.4573], ["O", 0.7025, 0.9331, 0.6216], ["O", 0.2307, 0.5237, 0.5744], ["O", 0.0888, 0.137, 0.7179], ["O", 0.1652, 0.1192, 0.8773], ["O", 0.7178, 0.4768, 0.8269], ["O", 0.0064, 0.0358, 0.7976], ["Ta", 0.9382, 0.0886, 0.7362], ["O", 0.7163, 0.0033, 0.8476], ["O", 0.4786, 0.4657, 0.7798], ["O", 0.637, 0.2641, 0.8807], ["O", 0.5296, 0.1506, 0.5643], ["O", 0.6027, 0.6019, 0.4507], ["O", 0.927, 0.4773, 0.8806], ["Ta", 0.214, 0.1886, 0.9299], ["Ta", 0.4126, 0.2423, 0.5976], ["O", 0.7093, 0.4878, 0.9362], ["O", 0.4059, 0.8739, 0.5731], ["O", 0.2507, 0.0207, 0.8078], ["In", 0.8008, 0.3446, 0.9069], ["O", 0.2193, 0.5664, 0.8871], ["O", 0.7095, 0.4674, 0.5238], ["O", 0.8286, 0.6667, 0.7835], ["O", 0.9772, 0.0405, 0.5919], ["O", 0.266, 0.3573, 0.6304], ["In", 0.0012, 0.711, 0.4941], ["O", 0.3717, 0.3948, 0.4608], ["O", 0.5629, 0.0178, 0.4906], ["O", 0.2769, 0.6077, 0.6834], ["O", 0.3104, 0.2651, 0.5417], ["O", 0.1347, 0.324, 0.8019], ["O", 0.0818, 0.7988, 0.8121], ["In", 0.3569, 0.4531, 0.5266], ["O", 0.6093, 0.6632, 0.9754], ["O", 0.6002, 0.131, 0.9676], ["In", 0.2084, 0.6662, 0.8315], ["Ta", 0.0978, 0.4207, 0.5988], ["O", 0.6096, 0.1871, 0.7296], ["In", 0.316, 0.8386, 0.5175], ["In", 0.5738, 0.8249, 0.5972], ["O", 0.1689, 0.3638, 0.9248], ["In", 0.2615, 0.2044, 0.8229], ["O", 0.3767, 0.8716, 0.4561], ["In", 0.8811, 0.3742, 0.5252], ["In", 0.5289, 0.3614, 0.8366], ["In", 0.9816, 0.7549, 0.7568], ["In", 0.2448, 0.9517, 0.604], ["O", 0.3483, 0.1346, 0.7159], ["O", 0.1246, 0.5986, 0.9826], ["O", 0.2421, 0.5775, 0.7728], ["O", 0.9481, 0.7633, 0.6509], ["O", 0.9603, 0.7221, 0.9437], ["Ta", 0.6463, 0.6158, 0.5143], ["O", 0.3823, 0.8407, 0.9793], ["O", 0.7697, 0.9804, 0.5353], ["O", 0.6836, 0.2266, 0.482], ["O", 0.4945, 0.6565, 0.7301], ["O", 0.2011, 0.7215, 0.4837], ["O", 0.2862, 0.0333, 0.9486], ["Ta", 0.1257, 0.9521, 0.8402], ["In", 0.6242, 0.3274, 0.6858], ["In", 0.6161, 0.0812, 0.9005], ["O", 0.9588, 0.9636, 0.8697], ["O", 0.011, 0.529, 0.4873], ["O", 0.6998, 0.5019, 0.7194], ["In", 0.1566, 0.1653, 0.5257], ["O", 0.7897, 0.2223, 0.5606], ["O", 0.8275, 0.16, 0.7781], ["In", 0.0389, 0.5157, 0.9311], ["O", 0.5206, 0.7885, 0.8922], ["O", 0.4804, 0.4667, 0.6835], ["O", 0.3632, 0.506, 0.9638], ["O", 0.1813, 0.9724, 0.5415], ["O", 0.3721, 0.2686, 0.9491], ["Ta", 0.3326, 0.4475, 0.9093], ["In", 0.613, 0.6319, 0.9073], ["O", 0.8862, 0.211, 0.8703], ["O", 0.5127, 0.9586, 0.7775], ["In", 0.8703, 0.6651, 0.5978]]}, "definitions": "The barrier for holes is the channel's valence edge less the insulator's, and that for electrons is the insulator's conduction edge less the channel's. By our own rule, the glass's valence edge passes over one filled level for every 20 anions, which in oxides usually puts it 0.2 to 0.7 eV under the highest, and with nitrogen can put it further. Its conduction edge passes over up to as many empty levels that are spread over fewer than ten atoms.", "run_times": ["r²SCAN and HSE06 on the channel's crystal in our DFT code (8 atoms): 15 s on 16 vCPUs (AMD EPYC).", "melt, quench and vibrations of the glass with PET-MAD, 6 runs (110 atoms): 919 to 1,064 s each on 4 vCPUs (Intel Xeon).", "r²SCAN relaxation of the glass in our DFT code, 6 runs (110 atoms): 269 to 684 s each on 16 vCPUs (AMD EPYC, Intel Xeon).", "levels of the glass in our DFT code, once with HSE06 and twice with dielectric-dependent PBE0, 6 runs (110 atoms): 486 to 1,222 s each on 16 vCPUs (Intel Xeon).", "melt and quench of the insulator on the channel with PET-MAD, 10 runs (222 atoms): 663 to 2,056 s each on 16 vCPUs (AMD EPYC, Intel Xeon).", "r²SCAN relaxation of the stack in our DFT code, 10 runs (222 atoms): 133 to 417 s each on 16 vCPUs (AMD EPYC, Intel Xeon)."]}